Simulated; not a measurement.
{"formula": "RbKBr2", "space_group": "R-3m", "property": "band gap", "method": {"name": "HSE06, without phonons or spin–orbit coupling, but for the values that name the coupling", "program": "dft"}, "notes": ["The change that spin–orbit coupling makes to the gap is from HSE06 made self-consistent with it."], "structure": {"cell": {"a": 4.726, "c": 23.247}, "sites": [["Rb", "3a", 0, 0, 0], ["K", "3b", 0, 0, 0.5], ["Br", "6c", 0, 0, 0.2457]], "relaxed_in": "r²SCAN+rVV10", "starting_structure": "a calculated one from the Alexandria database"}, "values": {"band_gap_eV": 5.59, "gap_type": "direct", "valence_top_at": "Γ", "conduction_bottom_at": "Γ", "least_direct_gap_eV": 5.59, "band_gap_with_spin_orbit_eV": 5.41, "least_direct_gap_with_spin_orbit_eV": 5.41}, "ground_state": {"method": "r²SCAN+rVV10", "program": "dft", "energy_above_hull_meV_per_atom": 4, "band_gap_eV": 4.93, "magnetic_order": "none"}, "notes_on_the_results": {"on_the_method": {"known_error": "In our tests on ten ionic halides to which it gave 4 to 6 eV, HSE06 was 1.1 to 2.6 eV narrower than the measured band gap."}}, "run_times": {"this_property": ["HSE06 single point (4 atoms, 32 k-points): 6 s on 16 vCPUs (Intel Xeon).", "r²SCAN+SOC single point with band energies (4 atoms, 49 k-points, with a search for the band edges over many further k-points): 4 s on 16 vCPUs (AMD EPYC).", "HSE06+SOC single point (4 atoms, 32 k-points): 12 s on 16 vCPUs (AMD EPYC).", "r²SCAN single point, 2 runs (4 atoms): 4 s (64 k-points) and 6 s (256 k-points) on 4 vCPUs (Intel Xeon).", "r²SCAN single point with band energies, 2 runs (4 atoms, 64 k-points): 4 s (bands at 3 k-points) and 7 s (bands at 48 k-points) on 4 vCPUs (Intel Xeon).", "Together these used 7.3 vCPU-minutes."]}}